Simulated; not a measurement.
{"formula": "Hg2As3Cl", "space_group": "C2/c", "property": "band gap", "method": {"name": "HSE06, without phonons or spin–orbit coupling, but for the values that name the coupling", "program": "dft", "known_error": "In our tests on 150 semiconductors to which it gave 1 to 4 eV, HSE06 missed the measured gap by 0.3 eV on average, and was up to about 1 eV too narrow in ionic ones."}, "notes": ["HSE06's band edges were sought on its k-mesh, at points where the ground state's bands lie at or near their edges, and where its own levels pointed to a narrower gap. So a place that symmetry doesn't fix is usually taken from those bands, and is only rough.", "The change that spin–orbit coupling makes to the gap is from HSE06 made self-consistent with it.", "Coordinates of k are in the reciprocal axes of the conventional cell."], "values": {"band_gap_eV": 1.54, "gap_type": "indirect", "valence_top_at": "near k = (0.02, 0.87, 0.34)", "conduction_bottom_at": "near k = (0, 0.56, 0)", "least_direct_gap_eV": 1.91, "least_direct_gap_at": "near k = (0, 0.56, 0)", "band_gap_with_spin_orbit_eV": 1.54, "least_direct_gap_with_spin_orbit_eV": 1.91}, "structure": {"cell": {"a": 7.971, "b": 9.221, "c": 8.193, "beta": 100.2}, "sites": [["Hg", "8f", 0.2203, 0.1325, 0.1513], ["As", "4e", 0, 0.2954, 0.25], ["As", "8f", 0.1322, 0.4381, 0.4879], ["Cl", "4e", 0, 0.862, 0.25]], "relaxed_in": "r²SCAN+rVV10", "starting_structure": "a calculated one, made by putting other elements into a structure from the Materials Project or the Crystallography Open Database and relaxing it with the learned potential PET-OMat"}, "ground_state": {"method": "r²SCAN+rVV10", "program": "dft", "energy_above_hull_meV_per_atom": 0, "band_gap_eV": 1.22, "band_gap_with_spin_orbit_eV": 1.22, "magnetic_order": "none"}, "run_times": {"this_property": ["HSE06 single point with band energies, 2 runs (12 atoms): 9 s (16 k-points, bands at 2 k-points) and 33 s (63 k-points, bands at 8 k-points) on 16 vCPUs (Intel Xeon).", "HSE06+SOC single point with band energies (12 atoms, 16 k-points, bands at 2 k-points): 76 s on 32 vCPUs (AMD EPYC).", "Together these used 52 vCPU-minutes."]}}